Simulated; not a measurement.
{"formula": "MnW2Se2S4", "space_group": "Pc", "property": "relaxed structure and formation energy", "method": {"name": "r²SCAN+rVV10", "program": "our DFT code", "known_error": "On layered crystals in our tests, it missed measured formation enthalpies by 0.08 eV per atom and volumes by 1.9% on average. Its competing phases and elements may have used any of our builds. Put on one zero, their energies agreed within 0.13 meV per atom in nine of ten, but about one magnetic run in fifty ended in another state."}, "notes": ["The values with spin–orbit coupling rest on a further run, with no atom moved and the spins started along c. All the others leave it out. In our tests on six compounds, our DFT code and VASP differed by 0.01 eV per atom on average in the coupling's effect on the formation energy.", "The hull is built from a list of measured and predicted phases of these elements, in the same method. Most of those were relaxed by a learned potential and then loosely by DFT, which in a few left the potential's cell as it was.", "In our tests the cohesive energies of 22 transition metals missed by 0.4 eV per atom on average, and a compound carries its elements' errors in proportion.", "A label such as W1 counts that element's sites, in the structure's order.", "Our list of phases has no other structure of this formula, so none was compared.", "Its gap is called direct or indirect in the zone of the magnetic cell, which is twice as large as the crystal's primitive cell and folds its bands.", "r²SCAN+rVV10 can choose the wrong magnetic order, or give one to a crystal that really has none."], "caution": "Some of these results are doubtful; see the notes after them.", "structure": {"cell": {"a": 18.924, "b": 3.215, "c": 5.59, "beta": 95.69}, "sites": [["Mn", "2a", 0, 0.2362, 0], ["W", "2a", 0.3352, 0.2501, 0.4451], ["W", "2a", 0.6648, 0.2501, 0.2221], ["Se", "2a", 0.0825, 0.2597, 0.3613], ["Se", "2a", 0.9177, 0.2592, 0.306], ["S", "2a", 0.2531, 0.2498, 0.0844], ["S", "2a", 0.4173, 0.2499, 0.1395], ["S", "2a", 0.5827, 0.2499, 0.5277], ["S", "2a", 0.7469, 0.2498, 0.5828]], "relaxed_in": "r²SCAN+rVV10", "before_relaxation": {"source": "a calculated one from the Alexandria database", "space_group": "P3m1", "cell": {"a": 3.204, "c": 21.429}, "sites": [["Mn", "1a", 0, 0, 0], ["W", "1a", 0, 0, 0.3487], ["W", "1b", "1/3", "2/3", 0.6744], ["Se", "1b", "1/3", "2/3", 0.0719], ["Se", "1b", "1/3", "2/3", 0.9281], ["S", "1a", 0, 0, 0.6012], ["S", "1a", 0, 0, 0.7476], ["S", "1b", "1/3", "2/3", 0.2756], ["S", "1b", "1/3", "2/3", 0.4219]]}}, "values": {"formation_energy_eV_per_atom": -0.764, "energy_above_hull_meV_per_atom": 76, "cohesive_energy_eV_per_atom": 4.98, "band_gap_eV": 0.27, "gap_is_direct": false, "least_direct_gap_eV": 0.3, "density_g_per_cm3": 6.96, "volume_Å3_per_atom": 18.8, "magnetic_order": "antiferromagnetic", "kind_of_order_is_decided_in_this_method": true, "net_moment_μB_per_formula_unit": 0.0, "formation_energy_with_spin_orbit_eV_per_atom": -0.747, "band_gap_with_spin_orbit_eV": 0.23, "dimensions_of_bonding": 2, "is_polar": true, "nearest_neighbours_Å": {"Mn–Se": 2.41, "W–S": 2.42}, "neighbours": {"Mn": "6 Se (2 at 2.41 and 4 at 2.43 Å) [MnSe₆ trigonal prism]", "W1 and W2": "6 S at 2.42 Å and 6 W at 3.22 Å [WS₆ trigonal prism]", "Se1 and Se2": "3 Mn at 2.41 to 2.43 Å", "S1, S2, S3 and S4": "3 W at 2.42 Å"}, "shortest_distances_of_other_pairs_Å": {"Mn–Mn": 3.18}, "lowest_mixture_of_other_formulas": [{"formula": "WS2", "space_group": "P6_3/mmc", "share_of_atoms": 0.667, "formation_energy_eV_per_atom": -0.916, "structure_is_from": "the Materials Project"}, {"formula": "MnSe2", "space_group": "P-3m1", "share_of_atoms": 0.333, "formation_energy_eV_per_atom": -0.685, "structure_is_by_analogy": true}], "energy_above_that_mixture_meV_per_atom": 76}, "notes_on_the_results": {"notes": ["DFT reaches this structure both by itself and after a learned potential has taken the relaxation's first steps. No distortion of lower symmetry was looked for, except any that an order of spins or orbitals brings, so the crystal may be unstable against one.", "The crystal's relaxation began in space group P3m1 with 9 atoms in the primitive cell, and didn't keep that symmetry.", "Through its 6 Se, Mn shares edges with 6 Mn. Through its 6 S, each W shares edges with 6 W.", "The strongest bonds, judged by their lengths, form layers, and the shortest contact between those is S–S at 3.63 Å.", "The formation energy is relative to antiferromagnetic δ-Mn (lower in r²SCAN+rVV10 than its usual form), bcc W, trigonal Se and orthorhombic S₈.", "The MnSe₂ in the mixture lies 50 meV per atom below a measured form, which is in space group Pa-3 (COD 1010097).", "Spin–orbit coupling changes the gap by at most a third, and on average narrows the direct gaps by under a third of the least one, so the bands are taken not to be inverted by it. Its band edges weren't searched for again with spin–orbit coupling, so its gap with that may be too wide.", "Calculated moments can open a gap as narrow as this crystal's in one that is really a metal, as r²SCAN's do in TaSe₂, though a real gap may also be wider."]}, "run_times": {"relaxation_and_ground_state": ["The learned potential PET-OMat, first guess at the structure, which DFT may not use (9 atoms): 9 s on 4 vCPUs (Intel Xeon).", "Our DFT code, r²SCAN+rVV10 single point, 9 runs (9 atoms, spin-polarised): from 15 s (49 k-points) to 23 s (288 k-points, light settings) on 4 vCPUs (AMD EPYC), summing to 2.8 min.", "Our DFT code, r²SCAN+rVV10 single point, 16 runs (spin-polarised, light settings): from 9 s (9 atoms, 288 k-points) to 3.1 min (36 atoms, 144 k-points) on 16 vCPUs (AMD EPYC), summing to 11 min.", "Our DFT code, r²SCAN+rVV10 relaxation, 16 runs (spin-polarised): from 11 s (9 atoms, 144 k-points, 2 steps) to 4.6 min (36 atoms, 56 k-points, 9 steps) on 16 vCPUs (AMD EPYC), summing to 24 min.", "Our DFT code, r²SCAN+rVV10 single point with band energies, 3 runs (36 atoms, spin-polarised): from 48 s (25 k-points, bands at 12 k-points) to 2.4 min (77 k-points, bands at 71 k-points) on 16 vCPUs (AMD EPYC), summing to 5.2 min.", "Our DFT code, r²SCAN+rVV10+SOC single point with band energies (36 atoms, 25 k-points, bands at 12 k-points): 26 min on 16 vCPUs (AMD EPYC).", "Together these used 18 vCPU-hours."]}}